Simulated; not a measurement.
{"formula": "Sc2FeSn6", "space_group": "Cmmm", "property": "orbital make-up of the electronic states", "method": {"name": "r²SCAN, with Löwdin's projections of the states", "program": "our DFT code", "known_error": "In our tests on 61 crystals, our DFT code and VASP agreed within 0.05 eV on a centre and 1 point on a share nine times in ten, but another choice of orbitals often changes a share by 10 to 60% of itself, and typically moves a centre by 0.1 eV, or by 0.3 for an early metal's d and 0.7 for a metal's p."}, "notes": ["Our DFT code projects the states on free atoms' orbitals, made orthogonal by Löwdin's method, and our own script averages over energy, so counts and shares are approximate.", "A shell's centre is the mean energy of the middle 80% of its filled states, over all its element's atoms, and its marks are the means around their 10% and 90% points. Its count includes its share of the bonds, so a formally empty shell has one too.", "Energies are from the Fermi level, and states are counted down to −12 eV, or −17 for Sc 3d, Sn 5s and Sn 5p. A shell may have gaps between its marks, so its centre is a mean and needn't be a level. Weight in a distant band can pull a mark far out, and the centre too.", "Densities of states are of both spins, and are converged to about 5%, except beside narrow peaks and in dips. Those at the Fermi level are averaged over about 0.1 eV, so beside a steep edge they take in its tail.", "The rest of the states lies in shells that aren't named, such as most elements' outer s, or in no orbital, as between the atoms. Most metals' empty p shells aren't projected on, so their neighbours' counts and shares take in part of that weight.", "The d shell of Sc is wide enough to take in part of the neighbours' states, so its weight in the filled states and at the Fermi level can be too high.", "These states are calculated without spin–orbit coupling, which would split Sn 5p.", "The remaining notes are on the crystal's structure and ground state.", "r²SCAN puts the magnetic metals Cr, Fe and Co too low in energy beside many of their compounds, so one that has been made can seem unstable, most of all where that element is among its competing phases. r²SCAN puts grey tin, the reference for Sn, about 0.1 eV per atom too far below white tin, the metal (against the real difference in Mehl et al., arXiv:2010.07168). So a metal's formation energy can be about 0.1 eV too high for each Sn atom, as our fit to measured intermetallics also finds, with a wide scatter. That changes its energy above the hull only where elemental Sn is a competing phase.", "r²SCAN can give a metal moments that are too large, or that the real one lacks, and can choose the wrong order."], "values": {"filled_shells": {"Sc 3d": {"electrons_per_atom": 1.9, "centre_eV": -1.66, "lower_mark_eV": -5.6, "upper_mark_eV": -0.3}, "Fe 3d": {"electrons_per_atom": 6.8, "centre_eV": -2.68, "lower_mark_eV": -4.3, "upper_mark_eV": -0.8}, "Sn 5s": {"electrons_per_atom": 1.5, "centre_eV": -7.43, "lower_mark_eV": -10.2, "upper_mark_eV": -2.7}, "Sn 5p": {"electrons_per_atom": 2.8, "centre_eV": -3.21, "lower_mark_eV": -7.8, "upper_mark_eV": -0.8}}, "states_at_the_fermi_level_per_eV_per_atom": 0.35, "mean_states_per_eV_per_atom_in_ranges_from_the_fermi_level": {"−1.5 to 0 eV": 0.59, "−0.3 to 0 eV": 0.42, "0 to 0.3 eV": 0.33, "0 to 1.5 eV": 0.62}, "shares_at_the_fermi_level_percent": {"Sn 5p": 41, "Sc 3d": 36, "Fe 3d": 13, "Sn 5s": 6, "the rest": 4}, "states_at_the_fermi_level_per_eV_per_atom_of_its_element": {"Sc 3d": 0.57, "Fe 3d": 0.41, "Sn 5s": 0.03, "Sn 5p": 0.22}}, "structure": {"cell": {"a": 4.285, "b": 22.425, "c": 4.3}, "sites": [["Sc", "4i", 0, 0.1798, 0], ["Fe", "2c", 0.5, 0, 0.5], ["Sn", "4i", 0, 0.4253, 0], ["Sn", "4j", 0, 0.0752, 0.5], ["Sn", "4j", 0, 0.2945, 0.5]], "relaxed_in": "r²SCAN", "starting_structure": "a guess, made by putting other elements into a structure that a learned potential had relaxed, and scaling its cell"}, "ground_state": {"method": "r²SCAN", "program": "our DFT code", "energy_above_hull_meV_per_atom": 68, "magnetic_order": "antiferromagnetic"}, "notes_on_the_results": {"notes": ["Within 1.5 eV of the Fermi level the density of states, per eV and atom and averaged over about 0.1 eV, is highest (0.97) at +1.40 eV. Within 1.5 eV of the Fermi level it is lowest (0.32) at +0.15 eV."]}, "run_times": {"this_property": ["Our DFT code, r²SCAN single point with density of states (18 atoms, 144 k-points, 726-point k-mesh for the density of states, spin-polarised): 3.1 min on 16 vCPUs (AMD EPYC)."]}}